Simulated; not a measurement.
{"material": "amorphous SiO₂/largely crystalline HfO₂ with an oxide layer of 50% Al and 50% In", "family": "dipole layers between amorphous silica and largely crystalline hafnia", "design": {"dopant": "Al", "codopant": "In", "share": 50}, "added_cations_1e14_per_cm2": {"Al": 3.63, "In": 3.63}, "method": "Learned potentials made this structure. NEP89 quenched the two films, and PET-MAD relaxed them, and then, with every mass set to 25 u, melted the middle of the stack at 5000 K, held it at 3200 K for 4.5 ps, cooled it to 1400 K in 9 ps and then to 100 K, and relaxed it. r²SCAN at 500 eV (PAW, Γ point, dipole correction) then relaxed it for up to 12 steps, towards 0.12 eV/Å. Atoms tagged 0 stayed where the potentials put them, and those tagged 2 moved as one body. The undoped stacks' and crystalline oxides' values were calculated beforehand in the DFT code, with the same PAW files. A threshold shift is the vacuum step of a blank, which is the same stack with a layer of HfO₂, less this stack's.", "check_against_measurements": "This method missed its check: for six elements, differences between mean shifts were 0.32 V off, where 0.25 was allowed and predicting no change gives 0.44. That supports a large change's direction, and not its size. The other quantities are unchecked. Measured with Al alone, in other stacks: +40 mV for each 10¹⁴/cm² (Suarez-Segovia et al., IEEE Electron Device Letters), and +0.12 V for 0.56 nm of its oxide (Zheng et al., IEEE Transactions on Electron Devices, 2022). No measured shift was compared for In.", "limits": "There is no silicon channel, gate metal or fixed charge, and the layer was put at the interface by hand. The potentials have no explicit long-range electrostatics. PET-MAD's energies favour large dipoles more than r²SCAN's do, so it probably exaggerates differences between layers. The slab's free faces can set its gap. The melt's height is fixed by an assumed volume for each oxide, which the added thickness mostly repeats.", "note": "This is one small glass. Its step scatters from glass to glass by 0.6 to 1.2 V, depending on the layer, so only the mean of many is a prediction. A state's shares are as the DFT code divides it among the atoms, and another division would give other shares.", "zero_of_the_shifts": "The blank only adds HfO₂ to HfO₂, which should shift nothing, yet its vacuum step lies 0.26 ± 0.05 V from that of the stack with no layer, for an unknown cause. So the zero of these shifts is unsure by about that much, and those from the blank were mostly more negative than the measured ones.", "threshold_shift_of_all_cells_V": {"mean": 0.037, "standard_error": 0.075, "cells": 128, "mean_from_the_stack_with_no_layer": 0.302}, "r2SCAN": {"vacuum_step_hafnia_less_silica_eV": -2.048, "slab_gap_eV": 2.964, "highest_filled_state_shares": {"Si": 0.03, "O": 0.96, "Hf": 0.0, "Al": 0.0, "In": 0.01}, "lowest_empty_state_shares": {"Si": 0.02, "O": 0.53, "Hf": 0.07, "Al": 0.01, "In": 0.37}, "threshold_shift_V": 0.135, "largest_force_left_eV_per_angstrom": 0.119, "dopants": {"Al": {"effective_coordination_number": 4.43, "oxygen_bond_angstrom": 1.819, "share_of_its_oxygens_on_Si": 0.33, "share_of_its_oxygens_on_Hf": 0.72}, "In": {"effective_coordination_number": 4.81, "oxygen_bond_angstrom": 2.142, "share_of_its_oxygens_on_Si": 0.41, "share_of_its_oxygens_on_Hf": 0.53}}, "Si_O_Si_bridges": 43, "oxygens_on_one_Si": 10, "O_O_bonds": 0}, "structure_from_the_learned_potentials": {"cell_angstrom": [10.5, 10.5, 29.0], "elements": "Si Si O O O O Si Si O Si Si Si O O Si O O O O O Si Si Si O Si Si O O Si Si O Si O O O O O Si Si O O O O O O O O O O O Si O Si O O O Si O O O Si O O O O O O O O Si Si O O O O O O O O Hf Hf O Hf Hf O O Hf O O Hf Hf O O O Hf O O O O O O O Hf O O Hf Hf Hf Hf O O Hf Hf O O O Hf Hf O O O O O O Hf O O Hf Hf O O O O Hf O O Hf O O O Hf O Hf O Al O In O O O O O Al In In O In O O O O Al O Al", "tags": "01010001011101111101010101100000111011110001101110110101101000011001101012222211222222211221121212121111111222211221222111212212121221111122111111111111111111111111", "positions_angstrom": [[0.085, 1.847, 6.4], [0.965, 8.031, 9.313], [5.733, 1.923, 9.063], [0.922, 1.877, 11.566], [9.48, 2.924, 5.769], [9.494, 8.159, 6.34], [8.336, 3.964, 6.396], [8.952, 8.442, 12.256], [6.788, 7.422, 6.11], [1.016, 1.08, 13.006], [6.799, 2.204, 10.347], [1.355, 8.611, 12.136], [6.843, 3.628, 5.821], [4.027, 5.721, 10.949], [4.11, 7.276, 11.374], [2.244, 1.738, 13.796], [8.242, 5.866, 10.806], [7.759, 7.586, 13.041], [8.656, 5.58, 6.291], [5.769, 0.141, 17.593], [0.212, 9.227, 6.691], [0.552, 3.44, 11.254], [4.4, 2.756, 8.668], [0.045, 4.036, 12.663], [8.275, 7.118, 6.772], [8.786, 7.011, 9.846], [1.163, 8.965, 10.598], [4.267, 8.167, 5.329], [3.259, 9.254, 6.079], [3.869, 7.798, 8.447], [1.657, 8.867, 5.968], [5.261, 3.991, 6.082], [5.853, 9.727, 13.037], [6.404, 5.488, 14.492], [8.779, 9.917, 12.778], [4.216, 2.88, 5.457], [5.29, 7.307, 12.49], [6.104, 0.811, 13.016], [10.366, 4.642, 14.112], [3.705, 3.254, 9.982], [1.594, 2.156, 5.851], [10.28, 0.24, 6.204], [2.362, 7.375, 8.875], [4.526, 8.006, 9.958], [10.242, 1.34, 13.926], [8.092, 7.309, 8.392], [8.254, 1.803, 9.689], [1.448, 10.02, 12.9], [6.723, 3.596, 11.189], [3.715, 9.208, 7.65], [3.557, 2.603, 13.706], [8.675, 8.42, 10.67], [5.203, 6.975, 6.008], [9.292, 6.208, 16.249], [8.313, 3.641, 7.976], [6.192, 8.246, 15.042], [6.25, 8.216, 13.446], [0.012, 2.103, 8.002], [10.39, 6.841, 9.499], [4.516, 6.73, 7.448], [3.172, 1.799, 6.128], [5.078, 5.465, 5.382], [3.427, 1.845, 7.739], [1.735, 4.471, 10.903], [10.03, 3.59, 10.044], [3.462, 0.288, 5.572], [4.916, 3.97, 7.694], [2.746, 7.75, 12.169], [6.472, 1.089, 11.495], [9.313, 2.744, 8.87], [3.309, 4.313, 11.098], [0.502, 9.185, 8.31], [0.252, 0.542, 18.209], [4.288, 4.263, 21.858], [1.811, 2.508, 23.616], [4.62, 6.013, 23.67], [9.87, 2.506, 23.671], [1.812, 6.01, 23.617], [8.414, 2.67, 16.643], [9.582, 6.275, 18.42], [3.178, 9.51, 22.143], [7.06, 9.511, 23.615], [5.765, 7.759, 23.245], [0.514, 4.255, 23.246], [4.288, 0.761, 21.859], [1.76, 7.76, 21.658], [0.513, 7.756, 23.245], [5.7, 7.708, 17.778], [0.185, 3.813, 15.505], [0.516, 0.756, 23.246], [8.428, 9.509, 22.143], [0.46, 5.936, 19.867], [5.71, 6.12, 19.809], [9.54, 0.757, 21.858], [4.245, 2.442, 18.149], [7.01, 7.756, 21.658], [3.346, 0.554, 18.197], [1.811, 9.508, 23.616], [10.5, 8.22, 18.773], [7.062, 6.012, 23.618], [7.604, 5.044, 17.573], [2.407, 9.518, 20.125], [6.714, 4.387, 19.428], [2.473, 3.571, 17.84], [5.494, 2.462, 16.455], [1.733, 7.667, 19.525], [1.475, 4.213, 19.533], [3.177, 6.012, 22.143], [5.763, 0.759, 23.246], [4.62, 9.509, 23.67], [7.058, 2.508, 23.615], [7.058, 1.153, 16.36], [9.584, 9.504, 17.418], [9.871, 6.007, 23.668], [1.76, 4.259, 21.66], [10.058, 4.208, 18.076], [8.427, 2.506, 22.144], [8.428, 6.007, 22.143], [4.618, 2.512, 23.671], [8.075, 9.486, 20.07], [3.028, 2.509, 20.005], [3.258, 8.147, 18.214], [9.538, 4.255, 21.859], [8.2, 2.656, 19.92], [3.178, 2.511, 22.143], [7.01, 0.758, 21.659], [0.483, 2.484, 19.838], [5.763, 4.26, 23.247], [9.491, 2.252, 18.472], [7.008, 4.261, 21.66], [8.213, 6.06, 19.949], [1.76, 0.761, 21.658], [9.539, 7.758, 21.856], [6.886, 7.828, 19.53], [1.157, 6.322, 17.263], [2.958, 5.92, 19.819], [6.744, 0.525, 19.59], [5.762, 2.354, 19.466], [4.289, 7.761, 21.857], [9.87, 9.507, 23.67], [1.813, 0.839, 19.544], [3.48, 3.504, 15.05], [4.291, 6.33, 18.247], [5.46, 9.428, 19.754], [0.355, 7.007, 15.806], [8.752, 4.689, 14.276], [2.048, 4.698, 16.115], [0.124, 8.692, 15.986], [5.067, 4.377, 18.165], [10.462, 7.865, 12.62], [3.858, 5.825, 16.357], [8.215, 7.925, 17.861], [4.453, 9.521, 18.236], [5.258, 4.388, 15.697], [7.159, 6.903, 16.179], [4.835, 1.633, 13.595], [7.409, 5.078, 12.528], [3.66, 3.685, 12.529], [7.233, 1.222, 14.177], [8.529, 10.292, 15.783], [8.158, 0.659, 18.117], [8.859, 0.387, 14.156], [0.844, 5.952, 14.45], [9.004, 4.336, 16.302]]}, "structure_after_r2SCAN": {"cell_angstrom": [10.5, 10.5, 29.0], "elements": "Si Si O O O O Si Si O Si Si Si O O Si O O O O O Si Si Si O Si Si O O Si Si O Si O O O O O Si Si O O O O O O O O O O O Si O Si O O O Si O O O Si O O O O O O O O Si Si O O O O O O O O Hf Hf O Hf Hf O O Hf O O Hf Hf O O O Hf O O O O O O O Hf O O Hf Hf Hf Hf O O Hf Hf O O O Hf Hf O O O O O O Hf O O Hf Hf O O O O Hf O O Hf O O O Hf O Hf O Al O In O O O O O Al In In O In O O O O Al O Al", "tags": "01010001011101111101010101100000111011110001101110110101101000011001101012222211222222211221121212121111111222211221222111212212121221111122111111111111111111111111", "positions_angstrom": [[0.085, 1.847, 6.4], [0.96, 8.017, 9.294], [5.733, 1.923, 9.063], [0.969, 1.901, 11.454], [9.48, 2.924, 5.769], [9.494, 8.159, 6.34], [8.336, 3.964, 6.396], [9.01, 8.449, 12.235], [6.788, 7.422, 6.11], [1.063, 1.11, 12.893], [6.816, 2.161, 10.312], [1.399, 8.62, 12.114], [6.843, 3.628, 5.821], [4.06, 5.749, 10.892], [4.151, 7.296, 11.343], [2.294, 1.777, 13.667], [8.253, 5.843, 10.794], [7.829, 7.622, 13.058], [8.656, 5.58, 6.291], [5.845, 0.058, 17.45], [0.212, 9.227, 6.691], [0.586, 3.466, 11.176], [4.4, 2.756, 8.668], [0.028, 4.025, 12.578], [8.275, 7.118, 6.772], [8.801, 6.983, 9.826], [1.158, 8.942, 10.584], [4.267, 8.167, 5.329], [3.259, 9.254, 6.079], [3.869, 7.798, 8.447], [1.657, 8.867, 5.968], [5.261, 3.991, 6.082], [5.886, 9.72, 13.059], [6.454, 5.459, 14.362], [8.853, 9.954, 12.671], [4.216, 2.88, 5.457], [5.356, 7.315, 12.425], [6.154, 0.794, 12.939], [10.421, 4.592, 14.044], [3.725, 3.237, 10.005], [1.594, 2.156, 5.851], [10.28, 0.24, 6.204], [2.362, 7.375, 8.875], [4.542, 8.041, 9.938], [10.295, 1.39, 13.816], [8.092, 7.309, 8.392], [8.286, 1.783, 9.681], [1.501, 10.051, 12.837], [6.747, 3.526, 11.189], [3.715, 9.208, 7.65], [3.62, 2.613, 13.628], [8.712, 8.381, 10.662], [5.203, 6.975, 6.008], [9.383, 6.173, 16.158], [8.313, 3.641, 7.976], [6.186, 8.178, 15.008], [6.293, 8.2, 13.414], [0.012, 2.103, 8.002], [10.399, 6.813, 9.472], [4.516, 6.73, 7.448], [3.172, 1.799, 6.128], [5.078, 5.465, 5.382], [3.427, 1.845, 7.739], [1.768, 4.511, 10.884], [10.04, 3.636, 9.998], [3.462, 0.288, 5.572], [4.916, 3.97, 7.694], [2.798, 7.773, 12.157], [6.515, 0.996, 11.411], [9.313, 2.744, 8.87], [3.342, 4.347, 11.074], [0.502, 9.185, 8.31], [0.301, 0.51, 18.067], [4.298, 4.228, 21.713], [1.821, 2.472, 23.471], [4.63, 5.978, 23.525], [9.88, 2.47, 23.526], [1.821, 5.975, 23.472], [8.488, 2.627, 16.525], [9.633, 6.254, 18.313], [3.187, 9.474, 21.998], [7.07, 9.476, 23.47], [5.775, 7.724, 23.1], [0.523, 4.22, 23.101], [4.297, 0.726, 21.714], [1.77, 7.725, 21.512], [0.522, 7.721, 23.099], [5.732, 7.682, 17.67], [0.273, 3.769, 15.428], [0.526, 0.721, 23.101], [8.438, 9.473, 21.998], [0.493, 5.91, 19.758], [5.742, 6.076, 19.671], [9.55, 0.722, 21.713], [4.274, 2.417, 18.003], [7.02, 7.721, 21.512], [3.417, 0.515, 18.069], [1.821, 9.473, 23.471], [10.536, 8.188, 18.654], [7.072, 5.976, 23.472], [7.619, 5.01, 17.399], [2.434, 9.484, 19.977], [6.746, 4.339, 19.291], [2.513, 3.544, 17.718], [5.598, 2.427, 16.36], [1.773, 7.634, 19.375], [1.501, 4.187, 19.396], [3.186, 5.977, 21.998], [5.772, 0.724, 23.1], [4.629, 9.474, 23.525], [7.068, 2.473, 23.47], [7.127, 1.112, 16.243], [9.634, 9.472, 17.29], [9.88, 5.971, 23.523], [1.77, 4.224, 21.515], [10.089, 4.188, 17.96], [8.437, 2.471, 21.999], [8.437, 5.972, 21.998], [4.627, 2.477, 23.526], [8.098, 9.444, 19.924], [3.064, 2.474, 19.863], [3.296, 8.116, 18.074], [9.548, 4.22, 21.714], [8.235, 2.649, 19.78], [3.187, 2.476, 21.998], [7.02, 0.723, 21.514], [0.527, 2.448, 19.708], [5.772, 4.225, 23.102], [9.538, 2.217, 18.35], [7.017, 4.225, 21.515], [8.24, 6.016, 19.805], [1.77, 0.726, 21.513], [9.548, 7.723, 21.711], [6.911, 7.784, 19.389], [1.251, 6.295, 17.173], [2.99, 5.887, 19.681], [6.759, 0.473, 19.447], [5.788, 2.301, 19.325], [4.298, 7.726, 21.711], [9.88, 9.471, 23.525], [1.859, 0.802, 19.388], [3.57, 3.408, 15.04], [4.333, 6.302, 18.113], [5.476, 9.389, 19.629], [0.438, 6.972, 15.712], [8.807, 4.623, 14.257], [2.135, 4.676, 15.994], [0.195, 8.648, 15.895], [5.102, 4.335, 18.049], [10.515, 7.88, 12.637], [3.951, 5.792, 16.214], [8.257, 7.892, 17.726], [4.508, 9.468, 18.082], [5.353, 4.347, 15.595], [7.248, 6.839, 16.051], [4.891, 1.651, 13.47], [7.452, 5.011, 12.481], [3.703, 3.788, 12.539], [7.29, 1.231, 14.078], [8.618, 10.277, 15.65], [8.209, 0.633, 18.005], [8.928, 0.42, 14.042], [0.91, 5.904, 14.354], [9.066, 4.292, 16.203]]}, "run_times": ["melt and quench of 2 cells with the learned potential PET-MAD, 64 runs (164 atoms): 1,983 to 5,738 s each on 4 vCPUs (AMD EPYC, Intel Xeon).", "r²SCAN relaxation, 128 runs (164 atoms): 97 to 1,461 s each on 16 vCPUs (AMD EPYC, Intel Xeon).", "HSE06 single point, 4 runs (164 atoms): 412 to 609 s each on 16 vCPUs (AMD EPYC)."]}